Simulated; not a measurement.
{"formula": "Ni2ZrAl", "space_group": "Fm-3m", "property": "relaxed structure and ground state", "method": {"name": "B3LYP", "program": "dft", "in_general": "The crystal is relaxed with density functional theory in a plane-wave PAW code, using B3LYP, a hybrid functional that was fitted to molecules, with a fifth of exact exchange, with spin. DFT starts from a learned potential's guess (PET-MAD or PET-OMat) where that lies near the starting structure, and from the starting structure too where the guess goes far. A few collinear magnetic orders are tried wherever a moment survives, and the relaxation keeps the starting symmetry unless such an order lowers it. All this is at 0 K, for perfectly ordered crystals, without zero-point energy, spin–orbit coupling, a Hubbard U or long-range dispersion forces. Here r²SCAN relaxes each crystal first and searches its magnetic orders. B3LYP then relaxes it again on a coarser k-mesh, and its energy is corrected to the usual mesh by the change that r²SCAN shows between the two. In HSE06, where we tested it, that leaves an error of about 2 meV per atom in an insulator, and up to 20 in a metal. Where both functionals give a crystal no moments and a gap of over 0.15 eV, and r²SCAN shows that the coarser mesh displaces its structure, that is corrected in the same way.", "caveats": ["Elemental Ni's magnetic order and energy are in doubt, since its d orbitals have several states. In our tests in HSE06, a ferromagnet of lower symmetry lay 0.05 eV per atom below the cubic one that was compared."]}, "notes": ["B3LYP began from r²SCAN's result, and ran on a coarser k-mesh. Its energy is corrected to the usual mesh by the change that r²SCAN shows between the two, which in a metal leaves it uncertain by 5 to 20 meV per atom.", "Elemental Ni's magnetic order and energy are in doubt, since its d orbitals have several states. In our tests in HSE06, a ferromagnet of lower symmetry lay 0.05 eV per atom below the cubic one that was compared."], "values": {"volume_Å3_per_atom": 14.51, "density_g_per_cm3": 6.74, "formation_energy_eV_per_atom": -0.67, "band_gap_eV": 0.0, "magnetic_order": "none"}, "structure": {"cell": {"a": 6.145}, "sites": [["Ni", "8c", 0.25, 0.25, 0.25], ["Zr", "4a", 0, 0, 0], ["Al", "4b", 0.5, 0.5, 0.5]], "relaxed_in": "B3LYP", "starting_structure": "a calculated one from the Materials Project", "before_relaxation": {"space_group": "Fm-3m", "cell": {"a": 6.08}, "sites": [["Ni", "8c", 0.25, 0.25, 0.25], ["Zr", "4a", 0, 0, 0], ["Al", "4b", 0.5, 0.5, 0.5]]}}, "notes_on_the_results": {"notes": ["Relaxed Ni₂ZrAl: space group Fm-3m, 4 atoms in the primitive cell, 14.51 Å³ per atom, 6.74 g/cm³", "Neighbours: Ni has 4 Zr at 2.66 Å, 4 Al at 2.66 Å and 6 Ni at 3.07 Å. Zr has 8 Ni at 2.66 Å and 6 Al at 3.07 Å. Al has 8 Ni at 2.66 Å and 6 Zr at 3.07 Å.", "Formation energy: −0.670 eV per atom, from ferromagnetic fcc Ni (space group Fm-3m), hcp Zr (space group P6_3/mmc) and fcc Al (space group Fm-3m).", "Magnetism: no moments. No lower state with moments came from a search in r²SCAN, or from a start with high spins in B3LYP.", "r²SCAN had relaxed the crystal to 14.07 Å³ per atom.", "Band gap (B3LYP): none, so it is a metal."]}, "run_times": {"this_calculation": ["r²SCAN single point, 17 runs: from 4 s (4 atoms, 7×7×7 k-mesh) to 16 s (8 atoms, 256 k-points, spin-polarised, light settings) on 4 vCPUs (AMD EPYC), summing to 2.3 min.", "r²SCAN relaxation, 2 runs (4 atoms, 4 steps): 7 s (9×9×9 k-mesh) and 13 s (16×16×16 k-mesh) on 4 vCPUs (AMD EPYC).", "B3LYP single point, 3 runs (4 atoms, 7×7×7 k-mesh): from 36 s to 85 s (spin-polarised) on 16 vCPUs (Intel Xeon), summing to 3.1 min.", "B3LYP relaxation (4 atoms, 7×7×7 k-mesh, 4 steps): 64 s on 16 vCPUs (Intel Xeon).", "Together these used 78 vCPU-minutes."]}}